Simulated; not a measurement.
{"formula": "SrZnMnF6", "space_group": "P312", "property": "lattice thermal conductivity", "of": {"temperature_K": 300}, "method": {"name": "the phonons' Boltzmann equation with three-phonon, four-phonon and isotope scattering but none by spins, and wave-like tunnelling between branches, on forces from r²SCAN+U", "program": "The DFT code, phono3py 4.13 and FourPhonon 1.3, with our own scripts for the force constants", "known_error": "In our test of r²SCAN near 300 K on 7 crystals with such strongly damped phonons, it was typically a factor of 1.4 from the measured value, and mostly too low. None of those was a metal or a magnet, or held hydrogen."}, "notes": ["The crystal is taken as perfectly ordered, and any mixing of its elements on one kind of site, as in a solid solution, would usually lower the conductivity, and greatly if their masses differ widely.", "The conductivity is a mean over directions, for the perfect lattice as it is at 0 K, whether or not that survives to this temperature.", "The force constants were fitted to the forces in 158 randomly displaced supercells, with Born charges found by perturbation theory with PBEsol+U, on the crystal as relaxed in that, with a U of 3.9 eV on Mn.", "The forces are those of the ferromagnetic state that was calculated, at 0 K. Heat that the spins carry is left out, and so is their scattering of phonons. That scattering would lower the lattice's part, above all where the spins are disordered. In our test at 300 K, MnF₂, MnO and MnTe, and NiO and Fe₂O₃ with a U, came out at 0.7 to 1.4 times their measured conductivities, but Cr₂O₃ at 3.4 times.", "The strongest bonds set the cubic forces' share, which says little of a loosely held atom.", "The carriers' medians are weighted by the heat that each mode carries, and that of the free path needn't be the product of the other two. These medians follow whichever modes still carry the heat, so more scattering can raise them.", "Branches are counted from the lowest at each wavevector.", "The phonons' mesh has 1,331 wavevectors, and a listed mode's share of the heat is that of all its equivalent wavevectors together. The modes nearest Γ also stand for the longer waves that the mesh misses, so their shares, and those of the lowest frequencies, depend on the mesh.", "Tunnelling between branches is in the conductivity, and is left out of the shares of the heat and of the medians.", "The heat capacity and the diffusivity too are the vibrations' alone.", "Wavevectors q are in the reciprocal axes of the conventional cell.", "The remaining notes are on the crystal's structure and ground state.", "In our tests on five chlorides and bromides, the gap in r²SCAN with a U was up to 1.5 eV too narrow. We have tested no fluoride, whose gap may be several eV too narrow.", "r²SCAN+U can choose the wrong magnetic order, or give one to a crystal that really has none."], "caution": "Some of these results are doubtful; see the notes after them.", "values": {"conductivity_W_per_m_K": 2.7, "conductivity_by_axis_W_per_m_K": {"a": 2.9, "b": 2.9, "c": 2.5}, "isotopically_pure_conductivity_W_per_m_K": 2.7, "conductivity_in_100_nm_grains_W_per_m_K": 2.2, "conductivity_by_axis_within_one_100_nm_grain_W_per_m_K": {"a": 2.3, "b": 2.3, "c": 2.0}, "frequency_below_which_heat_is_carried_in_100_nm_grains_cm-1": {"50%": 56, "90%": 176}, "percent_of_heat_by_the_lowest_three_branches_in_100_nm_grains": 70, "lattice_thermal_diffusivity_mm2_per_s": 1.1, "isochoric_heat_capacity_MJ_per_m3_K": 2.5, "heat_carriers": {"median_free_path_nm": 15, "median_speed_km_per_s": 2.4, "median_lifetime_ps": 5.7, "percent_of_heat_capacity_that_carries_half_the_heat": 0.94}, "frequency_below_which_heat_is_carried_cm-1": {"50%": 46, "90%": 147}, "percent_of_heat_by_frequency_cm-1": {"0 to 25": 18, "25 to 50": 36, "50 to 75": 20, "75 to 100": 8, "100 to 125": 5, "125 to 150": 4, "150 to 175": 2, "175 to 200": 2, "200 to 225": 2, "over 225": 4}, "percent_of_heat_by_branch": {"1": 27, "2": 31, "3": 19, "4": 3, "5": 3, "6": 2, "7 to 27": 15}, "modes_that_carry_the_most_heat": [{"branch": 3, "at": "q = (1/11, 0, 0)", "equivalent_wavevectors": 6, "frequency_cm-1": 33, "speed_km_per_s": 5.1, "lifetime_ps": 20, "percent_of_heat": 5.6}, {"branch": 2, "at": "q = (1/11, 0, 1/11)", "equivalent_wavevectors": 12, "frequency_cm-1": 22, "speed_km_per_s": 3.3, "lifetime_ps": 26, "percent_of_heat": 5.2}, {"branch": 1, "at": "q = (1/11, 0, 1/11)", "equivalent_wavevectors": 12, "frequency_cm-1": 18, "speed_km_per_s": 2.3, "lifetime_ps": 41, "percent_of_heat": 4.2}, {"branch": 2, "at": "q = (1/11, 0, 0)", "equivalent_wavevectors": 6, "frequency_cm-1": 21, "speed_km_per_s": 3.1, "lifetime_ps": 39, "percent_of_heat": 4.2}, {"branch": 3, "at": "q = (1/11, 0, 1/11)", "equivalent_wavevectors": 12, "frequency_cm-1": 44, "speed_km_per_s": 4.8, "lifetime_ps": 8.8, "percent_of_heat": 3.8}, {"branch": 2, "at": "q = (2/11, 0, 1/11)", "equivalent_wavevectors": 12, "frequency_cm-1": 38, "speed_km_per_s": 3.2, "lifetime_ps": 12, "percent_of_heat": 1.9}, {"branch": 2, "at": "q = (1/11, 0, 2/11)", "equivalent_wavevectors": 12, "frequency_cm-1": 38, "speed_km_per_s": 3.5, "lifetime_ps": 9.9, "percent_of_heat": 1.8}, {"branch": 3, "at": "q = (1/11, 1/11, 0)", "equivalent_wavevectors": 6, "frequency_cm-1": 57, "speed_km_per_s": 5.1, "lifetime_ps": 7.8, "percent_of_heat": 1.6}], "heat_capacity_weighted_anharmonic_linewidth_percent_of_frequency": 4.4, "cubic_forces_at_classical_thermal_displacements_percent_of_harmonic": 25, "four_phonon_percent_of_heat_carrying_phonons_scattering": 13, "tunnelling_percent_of_conductivity": 14}, "structure": {"cell": {"a": 5.428, "c": 5.188}, "sites": [["Sr", "1a", 0, 0, 0], ["Zn", "1d", "1/3", "2/3", 0.5], ["Mn", "1f", "2/3", "1/3", 0.5], ["F", "6l", 0.0114, 0.3654, 0.283]], "relaxed_in": "r²SCAN+U (U = 1.7 eV on Mn)", "starting_structure": "a calculated one from the Alexandria database"}, "ground_state": {"method": "r²SCAN+U", "program": "dft", "energy_above_hull_meV_per_atom": 27, "magnetic_order": "ferromagnetic", "kind_of_order_is_decided_in_this_method": false}, "notes_on_the_results": {"notes": ["The conductivity would be 13% higher without four-phonon scattering, and 1% lower in the relaxation-time approximation.", "Our own correction for the longest sound waves, which phono3py's mesh samples poorly, gives 10% of the conductivity.", "The grains' walls are taken to scatter every phonon. The conductivity in grains includes 0.40 W/(m K) of tunnelling, which was calculated again with the walls' scattering added to the modes' widths. The values by axis within one grain include tunnelling.", "Tunnelling isn't calculated again for the mean values without four-phonon scattering and with one isotope of each element, but is held at 0.39 W/(m K).", "By the fitted force constants, the lowest optical mode at Γ is 79 cm⁻¹, with 62% of its kinetic energy on F and 26% on Sr; and the lowest mode of the waves that double the cell, at L, is 21 cm⁻¹, moving the atoms mostly perpendicular to c, with 47% of its kinetic energy on Sr, 27% on F, 15% on Mn and 12% on Zn. Under 40 cm⁻¹ the fit can be off by tens of cm⁻¹, and can hide a weak instability. A mode can be low because its atoms are heavy, so these shares needn't show which atom is held most loosely.", "At 300 K its phonons are strongly damped. Heat then also shifts their frequencies, which is left out, and can change the value by a third or more.", "A separate calculation of its harmonic spectrum, by frozen waves, found no imaginary mode at its own wavevectors.", "The remaining notes are on the crystal's structure and ground state.", "The magnetic order is undecided, since the lowest states are too close to rank with confidence.", "The gap depends on the order: in r²SCAN+U and on the same k-points, another state, with opposed spins and no net moment, has a gap that is 0.17 eV wider."]}, "run_times": {"this_property": ["Drawing of randomly displaced supercells: 2 s on 4 vCPUs (AMD EPYC).", "r²SCAN+U single point, 116 runs (spin-polarised): from 9 s (36 atoms, 2×2×2 k-mesh) to 30 s (45 atoms, 16 k-points) on 16 vCPUs, summing to 28 min.", "r²SCAN+U single point, 46 runs (spin-polarised): from 19 s (27 atoms, 2×2×2 k-mesh) to 28 s (36 atoms, 6 k-points) on 4 vCPUs (AMD EPYC), summing to 19 min.", "PBEsol+U single point, 2 runs (9 atoms, spin-polarised): 8 s (81 k-points) and 14 s (7×7×7 k-mesh) on 4 vCPUs (AMD EPYC).", "PBEsol+U relaxation (9 atoms, 81 k-points, spin-polarised, 5 steps): 16 s on 4 vCPUs (AMD EPYC).", "PBEsol+U single point with band energies, 3 runs (9 atoms, 7×7×7 k-mesh, spin-polarised): from 16 s (bands at 12 k-points) to 22 s (bands at 66 k-points) on 4 vCPUs (AMD EPYC), summing to 56 s.", "PBEsol+U DFPT permittivity and Born charges with their ground state (9 atoms, 81 k-points, further k-points of its own for the field's response, spin-polarised): 34 s on 4 vCPUs (AMD EPYC).", "phono3py and FourPhonon, phonon Boltzmann transport with three-phonon scattering and randomly sampled four-phonon processes, after a fit of force constants to given forces (9 atoms, 1,331 three-phonon q-points): 5.4 min on 16 vCPUs (AMD EPYC).", "Together these used 10 vCPU-hours."]}}